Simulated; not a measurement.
{"formula": "Li3AlGeO5", "space_group": "Pna2_1", "property": "Raman spectrum", "method": {"name": "harmonic modes at Γ, from force constants, Born charges and Raman tensors by perturbation theory in r²SCAN, with Placzek's formula for a powder's areas at 532 nm and 300 K, off resonance", "program": "The DFT code, with our own scripts for the modes, their symmetries and their areas", "known_error": "In our tests on 40 insulators, half of 110 measured Raman lines were met within 1.4%, and nine in ten within 7%; the line of largest area was the one that is measured strongest in 8 of 10 crystals (whose spectra we took from memory), and no efficiency was set against a measured one."}, "notes": ["Strongest means of largest area. Widths aren't calculated, and a narrow line may stand taller.", "Only a few kinds of bond are examined in naming a mode's motion, so it may also stretch others.", "Stability away from Γ wasn't calculated.", "The remaining notes are on the crystal's structure and ground state.", "The gap in r²SCAN is typically 20 to 30% too narrow, by our tests."], "caution": "Some of these results are doubtful; see the notes after them.", "values": {"lines_allowed_by_symmetry": 117, "strongest_line_cm-1": 505, "strongest_line_percent_of_area": 14, "strongest_line_efficiency_1e-9_per_cm_per_sr": 21, "total_efficiency_1e-9_per_cm_per_sr": 150, "lines": [{"frequency_cm-1": 78, "symmetry": "A1", "area_percent_of_strongest": 3, "kinetic_energy_and_motion": "O 40%, Ge 33%, Al 20%"}, {"frequency_cm-1": 85, "symmetry": "B1", "area_percent_of_strongest": "<1", "kinetic_energy_and_motion": "O 37%, Ge 36%, Al 20%"}, {"frequency_cm-1": 90, "symmetry": "B2", "area_percent_of_strongest": "<1", "kinetic_energy_and_motion": "Ge 52%, O 37%"}, {"frequency_cm-1": 94, "symmetry": "A2", "area_percent_of_strongest": "<1", "kinetic_energy_and_motion": "Ge 47%, O 37%"}, {"frequency_cm-1": 114, "symmetry": "A2", "area_percent_of_strongest": 1, "kinetic_energy_and_motion": "Ge 44%, O 37%"}, {"frequency_cm-1": 130, "symmetry": "B1", "area_percent_of_strongest": "<1", "kinetic_energy_and_motion": "Ge 54%, O 35%"}, {"frequency_cm-1": 136, "symmetry": "A2", "area_percent_of_strongest": 1, "kinetic_energy_and_motion": "Ge 64%, O 30%"}, {"frequency_cm-1": 146, "symmetry": "A1", "area_percent_of_strongest": 3, "kinetic_energy_and_motion": "Ge 54%, O 35%"}, {"frequency_cm-1": 147, "symmetry": "B2", "area_percent_of_strongest": "<1", "kinetic_energy_and_motion": "Ge 59%, O 28%"}, {"frequency_cm-1": 176, "symmetry": "A1", "area_percent_of_strongest": 7, "kinetic_energy_and_motion": "O 42%, Ge 29%, Al 22%"}, {"frequency_cm-1": 184, "symmetry": "B1", "area_percent_of_strongest": "<1", "kinetic_energy_and_motion": "O 45%, Al 34%, Ge 16%"}, {"frequency_cm-1": 190, "symmetry": "A2", "area_percent_of_strongest": "<1", "kinetic_energy_and_motion": "O 52%, Al 24%, Ge 16%"}, {"frequency_cm-1": 214, "symmetry": "A1", "area_percent_of_strongest": 3, "kinetic_energy_and_motion": "O 67%, Li 15%"}, {"frequency_cm-1": 224, "symmetry": "B2", "area_percent_of_strongest": 1, "kinetic_energy_and_motion": "O 50%, Al 29%, Ge 18%"}, {"frequency_cm-1": 228, "symmetry": "A1", "area_percent_of_strongest": 3, "kinetic_energy_and_motion": "O 57%, Li 19%, Al 18%"}, {"frequency_cm-1": 235, "symmetry": "B2", "area_percent_of_strongest": "<1", "kinetic_energy_and_motion": "O 82%"}, {"frequency_cm-1": 238, "symmetry": "A2", "area_percent_of_strongest": "<1", "kinetic_energy_and_motion": "O 79%, Li 19%"}, {"frequency_cm-1": 242, "symmetry": "B1", "area_percent_of_strongest": 2, "kinetic_energy_and_motion": "O 76%"}, {"frequency_cm-1": 246, "symmetry": "B1", "area_percent_of_strongest": "<1", "kinetic_energy_and_motion": "O 77%, Li 17%"}, {"frequency_cm-1": 257, "symmetry": "A2", "area_percent_of_strongest": "<1", "kinetic_energy_and_motion": "O 90%"}, {"frequency_cm-1": 262, "symmetry": "B1", "area_percent_of_strongest": "<1", "kinetic_energy_and_motion": "O 47%, Ge 29%"}, {"frequency_cm-1": 268, "symmetry": "A1", "area_percent_of_strongest": 3, "kinetic_energy_and_motion": "O 89%"}, {"frequency_cm-1": 275, "symmetry": "B2", "area_percent_of_strongest": "<1", "kinetic_energy_and_motion": "O 79%"}, {"frequency_cm-1": 281, "symmetry": "A2", "area_percent_of_strongest": 4, "kinetic_energy_and_motion": "O 44%, Li 25%, Al 18%"}, {"frequency_cm-1": 281, "symmetry": "B1", "area_percent_of_strongest": 2, "kinetic_energy_and_motion": "O 46%, Li 31%, Ge 17%"}, {"frequency_cm-1": 293, "symmetry": "A2", "area_percent_of_strongest": 7, "kinetic_energy_and_motion": "Li 43%, O 38%"}, {"frequency_cm-1": 303, "symmetry": "A1", "area_percent_of_strongest": 19, "kinetic_energy_and_motion": "O 53%, Ge 24%, Li 17%"}, {"frequency_cm-1": 306, "symmetry": "B1", "area_percent_of_strongest": 3, "kinetic_energy_and_motion": "O 50%, Li 23%"}, {"frequency_cm-1": 307, "symmetry": "B2", "area_percent_of_strongest": "<1", "kinetic_energy_and_motion": "O 56%, Li 23%, Ge 20%"}, {"frequency_cm-1": 311, "symmetry": "A1", "area_percent_of_strongest": 21, "kinetic_energy_and_motion": "O 38%, Li 37%"}, {"frequency_cm-1": 319, "symmetry": "B2", "area_percent_of_strongest": "<1", "kinetic_energy_and_motion": "O 53%, Li 32%"}, {"frequency_cm-1": 324, "symmetry": "B1", "area_percent_of_strongest": 6, "kinetic_energy_and_motion": "O 68%, Li 22%"}, {"frequency_cm-1": 325, "symmetry": "B2", "area_percent_of_strongest": 1, "kinetic_energy_and_motion": "O 55%, Li 29%"}, {"frequency_cm-1": 327, "symmetry": "A2", "area_percent_of_strongest": "<1", "kinetic_energy_and_motion": "O 59%, Li 38%"}, {"frequency_cm-1": 328, "symmetry": "A1", "area_percent_of_strongest": 5, "kinetic_energy_and_motion": "Li 43%, O 36%"}, {"frequency_cm-1": 336, "symmetry": "A1", "area_percent_of_strongest": 2, "kinetic_energy_and_motion": "O 67%, Li 28%"}, {"frequency_cm-1": 343, "symmetry": "A2", "area_percent_of_strongest": "<1", "kinetic_energy_and_motion": "O 60%, Li 37%"}, {"frequency_cm-1": 346, "symmetry": "B2", "area_percent_of_strongest": 4, "kinetic_energy_and_motion": "O 54%, Al 22%, Li 19%"}, {"frequency_cm-1": 357, "symmetry": "B2", "area_percent_of_strongest": "<1", "kinetic_energy_and_motion": "Li 56%, O 40%"}, {"frequency_cm-1": 359, "symmetry": "B1", "area_percent_of_strongest": 1, "kinetic_energy_and_motion": "Li 79%, O 20%"}, {"frequency_cm-1": 360, "symmetry": "A1", "area_percent_of_strongest": 2, "kinetic_energy_and_motion": "O 47%, Li 46%"}, {"frequency_cm-1": 360, "symmetry": "A2", "area_percent_of_strongest": 1, "kinetic_energy_and_motion": "O 64%, Li 30%"}, {"frequency_cm-1": 362, "symmetry": "B2", "area_percent_of_strongest": 1, "kinetic_energy_and_motion": "O 52%, Li 27%, Al 17%"}, {"frequency_cm-1": 372, "symmetry": "A1", "area_percent_of_strongest": 5, "kinetic_energy_and_motion": "Li 47%, O 46%"}, {"frequency_cm-1": 376, "symmetry": "A2", "area_percent_of_strongest": "<1", "kinetic_energy_and_motion": "O 39%, Al 24%, Li 19%"}, {"frequency_cm-1": 378, "symmetry": "B1", "area_percent_of_strongest": "<1", "kinetic_energy_and_motion": "O 68%, Li 24%"}, {"frequency_cm-1": 379, "symmetry": "B1", "area_percent_of_strongest": "<1", "kinetic_energy_and_motion": "O 48%, Li 36%"}, {"frequency_cm-1": 387, "symmetry": "B2", "area_percent_of_strongest": 2, "kinetic_energy_and_motion": "O 43%, Li 35%"}, {"frequency_cm-1": 388, "symmetry": "A2", "area_percent_of_strongest": "<1", "kinetic_energy_and_motion": "Li 65%, O 19%"}, {"frequency_cm-1": 392, "symmetry": "B2", "area_percent_of_strongest": "<1", "kinetic_energy_and_motion": "Li 68%, O 29%"}, {"frequency_cm-1": 393, "symmetry": "A1", "area_percent_of_strongest": 2, "kinetic_energy_and_motion": "Li 74%, O 21%"}, {"frequency_cm-1": 394, "symmetry": "B1", "area_percent_of_strongest": "<1", "kinetic_energy_and_motion": "Li 56%, O 35%"}, {"frequency_cm-1": 394, "symmetry": "B2", "area_percent_of_strongest": 2, "kinetic_energy_and_motion": "Li 52%, O 46%"}, {"frequency_cm-1": 396, "symmetry": "A1", "area_percent_of_strongest": 2, "kinetic_energy_and_motion": "Li 52%, O 32%"}, {"frequency_cm-1": 399, "symmetry": "B1", "area_percent_of_strongest": 2, "kinetic_energy_and_motion": "Li 71%, O 28%"}, {"frequency_cm-1": 403, "symmetry": "A2", "area_percent_of_strongest": 3, "kinetic_energy_and_motion": "Li 62%, O 32%"}, {"frequency_cm-1": 404, "symmetry": "A1", "area_percent_of_strongest": 2, "kinetic_energy_and_motion": "Li 57%, O 40%"}, {"frequency_cm-1": 408, "symmetry": "A2", "area_percent_of_strongest": "<1", "kinetic_energy_and_motion": "Li 51%, O 48%"}, {"frequency_cm-1": 416, "symmetry": "B1", "area_percent_of_strongest": "<1", "kinetic_energy_and_motion": "O 54%, Li 31%"}, {"frequency_cm-1": 422, "symmetry": "A1", "area_percent_of_strongest": 1, "kinetic_energy_and_motion": "Li 66%, O 26%"}, {"frequency_cm-1": 428, "symmetry": "B2", "area_percent_of_strongest": 1, "kinetic_energy_and_motion": "Li 81%, O 16%"}, {"frequency_cm-1": 429, "symmetry": "B1", "area_percent_of_strongest": "<1", "kinetic_energy_and_motion": "Li 67%, O 20%"}, {"frequency_cm-1": 431, "symmetry": "A2", "area_percent_of_strongest": 5, "kinetic_energy_and_motion": "Li 63%, O 24%"}, {"frequency_cm-1": 441, "symmetry": "A2", "area_percent_of_strongest": "<1", "kinetic_energy_and_motion": "Li 65%, O 17%"}, {"frequency_cm-1": 443, "symmetry": "A1", "area_percent_of_strongest": 2, "kinetic_energy_and_motion": "Li 69%, O 26%"}, {"frequency_cm-1": 447, "symmetry": "B2", "area_percent_of_strongest": "<1", "kinetic_energy_and_motion": "Li 81%"}, {"frequency_cm-1": 448, "symmetry": "A2", "area_percent_of_strongest": "<1", "kinetic_energy_and_motion": "O 53%, Li 38%"}, {"frequency_cm-1": 453, "symmetry": "A2", "area_percent_of_strongest": "<1", "kinetic_energy_and_motion": "Li 73%, O 23%"}, {"frequency_cm-1": 460, "symmetry": "B2", "area_percent_of_strongest": 4, "kinetic_energy_and_motion": "O 70%, Li 16%"}, {"frequency_cm-1": 461, "symmetry": "B1", "area_percent_of_strongest": 5, "kinetic_energy_and_motion": "Li 63%, O 30%"}, {"frequency_cm-1": 463, "symmetry": "A1", "area_percent_of_strongest": 22, "kinetic_energy_and_motion": "Li 55%, O 41%"}, {"frequency_cm-1": 477, "symmetry": "B2", "area_percent_of_strongest": 3, "kinetic_energy_and_motion": "Li 84%"}, {"frequency_cm-1": 482, "symmetry": "B1", "area_percent_of_strongest": "<1", "kinetic_energy_and_motion": "Li 72%, O 25%"}, {"frequency_cm-1": 493, "symmetry": "B1", "area_percent_of_strongest": 3, "kinetic_energy_and_motion": "O 51%, Li 45%"}, {"frequency_cm-1": 500, "symmetry": "A2", "area_percent_of_strongest": "<1", "kinetic_energy_and_motion": "Li 82%, O 17%"}, {"frequency_cm-1": 501, "symmetry": "A1", "area_percent_of_strongest": 36, "kinetic_energy_and_motion": "Li 71%, O 27%"}, {"frequency_cm-1": 505, "symmetry": "A1", "area_percent_of_strongest": 100, "kinetic_energy_and_motion": "O 65%, Li 23%"}, {"frequency_cm-1": 512, "symmetry": "B2", "area_percent_of_strongest": 5, "kinetic_energy_and_motion": "Li 73%, O 23%"}, {"frequency_cm-1": 513, "symmetry": "B2", "area_percent_of_strongest": 4, "kinetic_energy_and_motion": "Li 65%, O 24%"}, {"frequency_cm-1": 514, "symmetry": "B1", "area_percent_of_strongest": 6, "kinetic_energy_and_motion": "Li 80%, O 17%"}, {"frequency_cm-1": 524, "symmetry": "A2", "area_percent_of_strongest": 6, "kinetic_energy_and_motion": "O 57%, Li 26%"}, {"frequency_cm-1": 525, "symmetry": "A1", "area_percent_of_strongest": 2, "kinetic_energy_and_motion": "Li 75%, O 18%"}, {"frequency_cm-1": 525, "symmetry": "B2", "area_percent_of_strongest": 2, "kinetic_energy_and_motion": "Li 49%, O 39%"}, {"frequency_cm-1": 532, "symmetry": "A2", "area_percent_of_strongest": 2, "kinetic_energy_and_motion": "Li 55%, O 36%"}, {"frequency_cm-1": 535, "symmetry": "B1", "area_percent_of_strongest": 3, "kinetic_energy_and_motion": "Li 59%, O 30%"}, {"frequency_cm-1": 537, "symmetry": "B2", "area_percent_of_strongest": "<1", "kinetic_energy_and_motion": "O 43%, Li 42%"}, {"frequency_cm-1": 546, "symmetry": "A2", "area_percent_of_strongest": "<1", "kinetic_energy_and_motion": "Li 60%, O 29%"}, {"frequency_cm-1": 546, "symmetry": "A1", "area_percent_of_strongest": 14, "kinetic_energy_and_motion": "Li 57%, O 32%"}, {"frequency_cm-1": 562, "symmetry": "B1", "area_percent_of_strongest": "<1", "kinetic_energy_and_motion": "Li 50%, O 41%"}, {"frequency_cm-1": 608, "symmetry": "A1", "area_percent_of_strongest": 10, "kinetic_energy_and_motion": "Al 48%, O 48%"}, {"frequency_cm-1": 609, "symmetry": "B1", "area_percent_of_strongest": 3, "kinetic_energy_and_motion": "O 48%, Al 47%"}, {"frequency_cm-1": 616, "symmetry": "B2", "area_percent_of_strongest": 4, "kinetic_energy_and_motion": "O 62%, Al 26%"}, {"frequency_cm-1": 634, "symmetry": "B1", "area_percent_of_strongest": 7, "kinetic_energy_and_motion": "O 68%, Al 16%"}, {"frequency_cm-1": 636, "symmetry": "A1", "area_percent_of_strongest": 18, "kinetic_energy_and_motion": "O 68%, Al 16%"}, {"frequency_cm-1": 638, "symmetry": "A2", "area_percent_of_strongest": 1, "kinetic_energy_and_motion": "O 59%, Al 27%"}, {"frequency_cm-1": 681, "symmetry": "B2", "area_percent_of_strongest": 1, "kinetic_energy_and_motion": "Al 61%, O 36%; stretches Al–O"}, {"frequency_cm-1": 690, "symmetry": "A2", "area_percent_of_strongest": 3, "kinetic_energy_and_motion": "Al 50%, O 48%; stretches Al–O"}, {"frequency_cm-1": 726, "symmetry": "B2", "area_percent_of_strongest": 4, "kinetic_energy_and_motion": "O 82%; stretches Al–O and Ge–O"}, {"frequency_cm-1": 727, "symmetry": "A1", "area_percent_of_strongest": 6, "kinetic_energy_and_motion": "O 82%; stretches Al–O and Ge–O"}, {"frequency_cm-1": 728, "symmetry": "B1", "area_percent_of_strongest": 3, "kinetic_energy_and_motion": "O 82%; stretches Al–O and Ge–O"}, {"frequency_cm-1": 731, "symmetry": "A2", "area_percent_of_strongest": 5, "kinetic_energy_and_motion": "O 80%, Al 15%; stretches Al–O and Ge–O"}, {"frequency_cm-1": 759, "symmetry": "B2", "area_percent_of_strongest": 5, "kinetic_energy_and_motion": "O 82%; stretches Ge–O and Al–O"}, {"frequency_cm-1": 778, "symmetry": "A1", "area_percent_of_strongest": 46, "kinetic_energy_and_motion": "O 83%; stretches Ge–O"}, {"frequency_cm-1": 780, "symmetry": "B1", "area_percent_of_strongest": 13, "kinetic_energy_and_motion": "O 81%; stretches Ge–O"}, {"frequency_cm-1": 783, "symmetry": "A2", "area_percent_of_strongest": "<1", "kinetic_energy_and_motion": "O 84%; stretches Ge–O"}, {"frequency_cm-1": 791, "symmetry": "B2", "area_percent_of_strongest": 2, "kinetic_energy_and_motion": "O 96%"}, {"frequency_cm-1": 791, "symmetry": "A2", "area_percent_of_strongest": "<1", "kinetic_energy_and_motion": "O 94%; stretches Ge–O and Al–O"}, {"frequency_cm-1": 802, "symmetry": "B1", "area_percent_of_strongest": 10, "kinetic_energy_and_motion": "O 79%, Al 19%; stretches Al–O"}, {"frequency_cm-1": 802, "symmetry": "A1", "area_percent_of_strongest": 38, "kinetic_energy_and_motion": "O 76%; stretches Ge–O and Al–O"}, {"frequency_cm-1": 802, "symmetry": "A1", "area_percent_of_strongest": 81, "kinetic_energy_and_motion": "O 83%; stretches Al–O and Ge–O"}, {"frequency_cm-1": 803, "symmetry": "A2", "area_percent_of_strongest": 14, "kinetic_energy_and_motion": "O 85%; stretches Ge–O"}, {"frequency_cm-1": 803, "symmetry": "B2", "area_percent_of_strongest": 11, "kinetic_energy_and_motion": "O 80%, Ge 17%; stretches Ge–O"}, {"frequency_cm-1": 810, "symmetry": "B1", "area_percent_of_strongest": 3, "kinetic_energy_and_motion": "O 80%, Al 19%; stretches Al–O"}, {"frequency_cm-1": 818, "symmetry": "A1", "area_percent_of_strongest": 35, "kinetic_energy_and_motion": "O 76%, Al 17%; stretches Al–O and Ge–O"}, {"frequency_cm-1": 847, "symmetry": "B2", "area_percent_of_strongest": "<1", "kinetic_energy_and_motion": "O 76%, Al 15%; stretches Al–O and Ge–O"}, {"frequency_cm-1": 860, "symmetry": "B1", "area_percent_of_strongest": 2, "kinetic_energy_and_motion": "O 75%, Ge 16%; stretches Ge–O"}, {"frequency_cm-1": 877, "symmetry": "A2", "area_percent_of_strongest": "<1", "kinetic_energy_and_motion": "O 66%, Al 28%; stretches Al–O"}], "optical_modes_by_where_symmetry_allows_them": {"Raman": "30A2", "Raman and infrared": "29A1 + 29B1 + 29B2"}, "mean_electronic_permittivity": 2.77}, "structure": {"cell": {"a": 5.381, "b": 15.744, "c": 4.874}, "sites": [["Li", "4a", 0.1607, 0.0036, 0], ["Li", "4a", 0.1652, 0.1987, 0.0027], ["Li", "4a", 0.1798, 0.5991, 0.0026], ["Al", "4a", 0.1738, 0.7983, 0.0033], ["Ge", "4a", 0.1604, 0.4029, 0.9987], ["O", "4a", 0.1396, 0.2113, 0.4079], ["O", "4a", 0.1471, 0.6032, 0.4003], ["O", "4a", 0.1831, 0.9928, 0.3965], ["O", "4a", 0.1851, 0.8094, 0.3674], ["O", "4a", 0.1877, 0.3909, 0.3634]], "relaxed_in": "r²SCAN", "starting_structure": "a calculated one from the Materials Project"}, "ground_state": {"method": "r²SCAN", "program": "dft", "energy_above_hull_meV_per_atom": 0, "magnetic_order": "none"}, "notes_on_the_results": {"notes": ["The line at 802 cm⁻¹ is 81% as strong as the strongest, so a small error could make them change places.", "In the vibration at 505 cm⁻¹, with the largest move of an atom taken as 0.1 Å, the first-order changes of length include −0.01 to +0.06 Å for Ge–O (1.72 to 1.81 Å long, and changing most at 1.79), +0.02 to +0.05 Å for Al–O (1.76 to 1.78 Å long, and changing most at 1.78) and −0.11 to +0.10 Å for Li–O (1.88 to 2.10 Å long, and changing most at 2.00).", "For the three strongest lines, the sites with at least 15% of the kinetic energy are: O4 (33%) in the A1 line at 505 cm⁻¹; O3 (35%) and O1 (31%) in the A1 line at 802 cm⁻¹; O2 (64%) and O5 (16%) in the A1 line at 778 cm⁻¹. An element's sites are numbered in the structure's order.", "Polar modes are given at their transverse frequencies, with only the Raman area that is scattered within about 15 cm⁻¹ of those. Their longitudinal and oblique waves scatter at other frequencies, up to 914 cm⁻¹, and are left out of the lines, the total and the shares."]}, "run_times": {"this_property": ["r²SCAN DFPT Γ-point phonons, permittivity and Born charges with their ground state (40 atoms, 24 k-points, further k-points of its own for the field's response): 76 s on 16 vCPUs (AMD EPYC).", "r²SCAN DFPT Raman tensors and χ⁽²⁾ with their ground state (40 atoms, 12 k-points, 40-point k-mesh for the density and further k-points of its own for the field's response): 58 s on 16 vCPUs (AMD EPYC).", "Together these used 36 vCPU-minutes."]}}